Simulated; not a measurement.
{"material": "amorphous Al₄₄Ta₄₀Zr₁₆ oxide", "family": "optical oxide films and glasses", "design": {"base": "Al", "second": "Ta", "second_percent": 40, "third": "Zr", "third_percent": 16, "fourth": null, "fourth_percent": 0}, "nominal_atomic_percent": {"Al": 14.77, "O": 66.44, "Ta": 13.42, "Zr": 5.37}, "method": "One cell of this glass, which learned potentials quenched from the melt and DFT then relaxed. One cell's values scatter about the glass's. Springs kept the hot anions from pairing. So fast a quench leaves more disorder than a real glass has, and the composition may really crystallise or unmix. VASP then calculated the cells in r²SCAN+rVV10 at one k-point, without spin. A cell counts as relaxed if no force is over 0.15 eV/Å. A learned potential proposes how the ions follow a strain or a field, and directions in which it slides are pinned. That can leave one cell's modulus a fifth too high. The moduli are Voigt's averages, an upper bound. Neighbours are counted within 1.32 times the cation's usual distance to its three nearest anions, and their means are over the cations. The mean bond length averages each kind of bond's median. The formation energy is from the elements' crystals and molecules, whose runs had their own cutoff and k-meshes, with no correction. The electrons' responses are plain r²SCAN's. The spectrum is of independent electrons on a finer mesh, with the empty bands raised by HSE06's shift. Tauc's line is fitted where α is 30,000 to 200,000 per cm, and no gap is given where it ends well below the cells' lowest transitions. The index is at 633 nm, from ε∞ in a finite field, with that spectrum's dispersion.", "check_against_measurements": {"summary": "Against measurements on dense films and bulk glasses of oxides and oxynitrides, this method's mean error, and its root-mean-square error in a change, were: density 1% low and 5% (45 cases); Young's modulus 18% low and 21% (29 cases); index 1% high and 3% (34 cases); dielectric constant κ 3% low and 37% (76 cases); Tauc gap 13% low and 23% (31 cases, and 1 with no value). Over amorphous materials of all sorts, they were 1% high and 2% for 50 bond lengths, and 1% high and 13% for 53 coordination numbers. No formation energy or thermal conductivity was compared.", "properties": {"density": {"bar": "met", "least_change_taken_as_resolved": "12%"}, "Young's modulus": {"bar": "missed, with an error in a change of 21% (23% among films), against a bar of 11% and 64% for predicting no change", "least_change_taken_as_resolved": "26%"}, "refractive index": {"bar": "missed, with an error in a change of 4.1% among films, against a bar of 3.5% and 19% for predicting no change", "least_change_taken_as_resolved": "7%"}, "dielectric constant κ": {"bar": "missed, with an error in a change of 37% (45% among films), against a bar of 15% and 90% for predicting no change", "least_change_taken_as_resolved": "57%"}, "Tauc gap": {"bar": "missed, with an error in a change of 23%, against a bar of 9% and 39% for predicting no change", "least_change_taken_as_resolved": "26%"}, "mean bond length": {"bar": "missed, with an error in a change of 2.7% among films, against a bar of 2% and 22% for predicting no change", "least_change_taken_as_resolved": "4%"}, "mean coordination number": {"bar": "missed, with an error in a change of 13% (15% among films), against a bar of 10% and 69% for predicting no change", "least_change_taken_as_resolved": "17%"}}}, "atoms_in_the_cell": {"Al": 14, "O": 66, "Ta": 14, "Zr": 5}, "density_g_per_cm3": 5.763, "youngs_modulus_gpa": 97.561, "mean_coordination": 5.182, "mean_bond_length_angstrom": 1.926, "formation_energy_ev_per_atom": -3.163, "static_dielectric_constant": 13.916, "refractive_index": 1.938, "tauc_gap_ev": 4.977, "bulk_modulus_gpa": 88.34, "shear_modulus_gpa": 37.069, "electronic_dielectric_constant": 3.635, "hse06_gap_between_levels_at_gamma_ev": 4.941, "failures": [], "structure_from_the_learned_potential": {"cubic_cell_side_angstrom": 10.843, "positions_angstrom": {"Al": [[7.202, 9.224, 0.863], [4.394, 2.729, 0.58], [4.254, 9.788, 4.783], [3.626, 4.513, 7.153], [9.001, 1.051, 0.478], [3.462, 0.4, 9.324], [4.589, 5.201, 10.495], [4.955, 9.303, 7.794], [10.541, 7.688, 2.789], [3.393, 1.317, 6.586], [4.531, 1.624, 3.549], [1.206, 9.255, 1.342], [8.591, 3.881, 10.021], [7.539, 7.721, 8.725]], "O": [[7.733, 0.86, 3.828], [8.895, 2.884, 0.555], [8.313, 10.478, 1.435], [1.985, 6.62, 5.963], [8.343, 5.52, 10.463], [1.854, 1.062, 9.506], [3.935, 0.047, 7.695], [3.241, 6.633, 10.429], [9.901, 1.522, 2.177], [8.261, 4.875, 2.158], [9.948, 4.002, 8.877], [2.389, 10.53, 1.426], [10.784, 9.467, 2.534], [1.652, 1.375, 6.747], [4.679, 7.993, 4.233], [10.108, 0.562, 7.894], [8.058, 1.042, 9.776], [3.466, 5.737, 2.877], [3.435, 8.134, 7.753], [7.503, 3.721, 8.66], [5.672, 2.845, 4.399], [6.72, 7.983, 2.117], [5.721, 3.665, 10.705], [1.239, 7.419, 1.765], [3.57, 3.129, 3.201], [9.174, 2.641, 6.617], [6.705, 1.65, 7.287], [10.689, 8.587, 6.122], [5.949, 7.694, 7.929], [4.172, 2.792, 7.189], [9.248, 7.317, 1.693], [5.642, 6.076, 0.883], [4.586, 1.449, 1.735], [4.415, 1.704, 9.939], [5.815, 10.139, 0.455], [2.049, 4.393, 7.992], [8.858, 3.193, 4.037], [1.094, 7.068, 8.47], [7.556, 7.993, 10.481], [2.571, 9.344, 5.242], [0.782, 5.241, 10.536], [3.329, 4.181, 0.551], [5.831, 5.762, 3.828], [3.929, 0.81, 5.024], [8.283, 6.273, 7.999], [8.168, 10.738, 6.155], [2.823, 4.309, 5.393], [10.376, 0.172, 10.746], [8.856, 9.1, 4.049], [4.61, 4.774, 8.728], [10.77, 6.515, 4.044], [7.732, 7.495, 5.732], [0.454, 3.158, 5.069], [0.437, 4.355, 2.395], [4.884, 10.452, 3.245], [3.943, 8.375, 1.73], [7.351, 4.32, 5.975], [4.781, 5.433, 6.123], [3.642, 9.602, 9.992], [10.413, 0.487, 4.72], [10.476, 5.24, 6.766], [8.52, 9.068, 7.996], [1.064, 9.011, 10.427], [5.35, 9.293, 6.08], [1.443, 9.518, 8.077], [6.264, 10.181, 8.641]], "Ta": [[10.804, 1.705, 6.066], [4.269, 10.257, 1.467], [9.565, 3.49, 2.404], [4.353, 4.462, 4.24], [2.517, 8.088, 9.486], [5.018, 7.057, 2.571], [7.765, 0.22, 8.119], [9.239, 10.791, 3.211], [7.768, 6.392, 1.115], [0.616, 5.231, 8.677], [8.62, 4.603, 7.261], [0.472, 10.756, 9.193], [8.853, 8.956, 5.964], [1.712, 8.361, 6.504]], "Zr": [[0.853, 5.172, 5.108], [1.856, 5.462, 1.368], [7.464, 2.269, 5.315], [5.772, 7.188, 5.86], [5.603, 2.93, 8.712]]}}, "structure_relaxed_by_dft": {"cubic_cell_side_angstrom": 10.842, "positions_angstrom": {"Al": [[7.201, 9.229, 0.868], [4.398, 2.734, 0.579], [4.264, 9.78, 4.782], [3.623, 4.503, 7.155], [9.004, 1.062, 0.484], [3.458, 0.406, 9.321], [4.595, 5.212, 10.486], [4.958, 9.3, 7.796], [10.548, 7.671, 2.775], [3.402, 1.317, 6.588], [4.512, 1.621, 3.547], [1.19, 9.263, 1.337], [8.581, 3.881, 10.025], [7.555, 7.714, 8.727]], "O": [[7.726, 0.865, 3.822], [8.901, 2.893, 0.566], [8.318, 10.48, 1.432], [1.985, 6.603, 5.949], [8.325, 5.523, 10.452], [1.85, 1.063, 9.502], [3.932, 0.043, 7.696], [3.259, 6.634, 10.427], [9.912, 1.527, 2.181], [8.271, 4.881, 2.155], [9.942, 3.991, 8.883], [2.37, 10.539, 1.42], [10.772, 9.458, 2.541], [1.663, 1.381, 6.745], [4.693, 7.997, 4.234], [10.114, 0.572, 7.886], [8.067, 1.061, 9.777], [3.466, 5.744, 2.885], [3.441, 8.14, 7.756], [7.501, 3.74, 8.653], [5.658, 2.837, 4.406], [6.716, 7.986, 2.115], [5.731, 3.67, 10.705], [1.247, 7.425, 1.756], [3.551, 3.129, 3.203], [9.163, 2.638, 6.611], [6.69, 1.654, 7.294], [10.685, 8.592, 6.117], [5.964, 7.693, 7.93], [4.181, 2.787, 7.192], [9.251, 7.328, 1.68], [5.64, 6.079, 0.884], [4.592, 1.458, 1.738], [4.412, 1.705, 9.941], [5.818, 10.149, 0.459], [2.055, 4.378, 8.013], [8.842, 3.192, 4.03], [1.113, 7.064, 8.452], [7.558, 8.005, 10.478], [2.583, 9.33, 5.238], [0.778, 5.249, 10.538], [3.34, 4.187, 0.548], [5.838, 5.76, 3.828], [3.938, 0.798, 5.03], [8.33, 6.289, 8.002], [8.161, 10.757, 6.163], [2.823, 4.272, 5.41], [10.384, 0.178, 10.76], [8.814, 9.125, 4.061], [4.613, 4.775, 8.722], [10.752, 6.516, 4.046], [7.739, 7.477, 5.724], [0.433, 3.148, 5.066], [0.462, 4.367, 2.436], [4.861, 10.444, 3.237], [3.937, 8.378, 1.727], [7.344, 4.322, 5.976], [4.762, 5.44, 6.116], [3.635, 9.613, 10.004], [10.431, 0.475, 4.713], [10.495, 5.223, 6.761], [8.513, 9.079, 7.998], [1.049, 9.001, 10.419], [5.363, 9.292, 6.084], [1.451, 9.514, 8.083], [6.245, 10.188, 8.655]], "Ta": [[10.8, 1.683, 6.077], [4.254, 10.264, 1.448], [9.578, 3.497, 2.409], [4.361, 4.455, 4.246], [2.516, 8.087, 9.487], [5.011, 7.061, 2.574], [7.752, 0.22, 8.125], [9.246, 10.795, 3.208], [7.764, 6.392, 1.114], [0.61, 5.226, 8.666], [8.631, 4.603, 7.254], [0.471, 10.749, 9.198], [8.843, 8.956, 5.966], [1.711, 8.347, 6.5]], "Zr": [[0.86, 5.154, 5.076], [1.861, 5.456, 1.361], [7.458, 2.255, 5.318], [5.778, 7.184, 5.864], [5.612, 2.932, 8.714]]}}, "run_times": ["melt and quench on the learned potential PET-MAD-S 1.6 (with VASP's single points, to correct its pressure), 6 runs (98 to 101 atoms): 6,152 to 7,685 s each on 4 vCPUs (AMD EPYC).", "r²SCAN+rVV10 relaxation in VASP, 6 runs (98 to 101 atoms): 234 to 917 s each on 16 vCPUs (AMD EPYC, Intel Xeon).", "r²SCAN response to a field in VASP, 4 runs (98 to 101 atoms): 1,169 to 2,293 s each on 16 vCPUs (AMD EPYC).", "r²SCAN+rVV10 force constants in VASP, 4 runs (98 to 101 atoms): 751 to 1,183 s each on 16 vCPUs (AMD EPYC).", "r²SCAN+rVV10 elastic constants in VASP, 6 runs (98 to 101 atoms): 680 to 1,269 s each on 16 vCPUs (AMD EPYC).", "HSE06 levels in VASP, 4 runs (98 to 101 atoms): 196 to 215 s each on 16 vCPUs (AMD EPYC).", "r²SCAN optical spectrum in VASP, 4 runs (98 to 101 atoms): 619 to 882 s each on 16 vCPUs (AMD EPYC)."]}